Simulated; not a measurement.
{"formula": "NiPd6Ga2", "space_group": "Fmmm", "property": "magnetocrystalline anisotropy and orbital moments", "method": {"name": "r²SCAN with spin–orbit coupling, in the projected form, by second variation, summed by tetrahedra", "program": "dft", "known_error": "On 20 ferromagnetic metals in our tests, given their measured structures and orders, it had the measured easy direction for 16 and the anisotropy constant within a factor of two for 10, but another order can reverse its sign. r²SCAN has no unique form for spins that can tilt. On 60 random magnets with small cells, in the DFT code but with smearing, older PAW data and coarser k-meshes, the spin–orbit part in its multicollinear form, which we trust less, differed from the projected form's by a median of 21%, and had the other sign for 6. In the projected form, second variation came within 10% of self-consistent runs for 56 of the 58 of those that had both."}, "notes": ["The anisotropy is for 0 K, and includes the dipolar energy. We haven't tested the orbital moments against measurements.", "An element's sites are numbered as they come in the structure.", "The remaining notes are on the crystal's structure and ground state.", "r²SCAN can give a metal moments that are too large, or that the real one lacks, and can choose the wrong order."], "caution": "Some of these results are doubtful; see the notes after them.", "structure": {"cell": {"a": 4.061, "b": 10.248, "c": 12.29}, "sites": [["Ni", "4a", 0, 0, 0], ["Pd", "8h", 0, 0.3415, 0], ["Pd", "16m", 0, 0.1512, 0.1691], ["Ga", "8i", 0, 0, 0.3432]], "relaxed_in": "r²SCAN", "starting_structure": "a calculated one from the Alexandria database"}, "values": {"anisotropy_constant_MJ_per_m3": 0.052, "anisotropy_energy_meV_per_magnetic_atom": 0.041, "easy_axis": "c", "hard_axis": "b", "direction_is_clear_of_the_k_point_error": true, "orbital_moments_μB": {"spins along c": {"Ni": 0.081, "Pd1": 0.008}, "spins along a": {"Ni": 0.064, "Pd1": 0.001}}}, "ground_state": {"method": "r²SCAN", "program": "dft", "energy_above_hull_meV_per_atom": 26, "magnetic_order": "antiferromagnetic"}, "notes_on_the_results": {"notes": ["In the calculated order, spins are parallel out to 4.06 Å, and opposed in all of the Ni–Ni pairs at 5.51 Å and in none at 6.47 Å. The real crystal's pattern can be another.", "Spin–orbit coupling is added to the collinear state by second variation. In r²SCAN the spin moments within atomic spheres are Ni ±0.91, Pd1 ±0.07 μB.", "The easiest direction is c. Spins along a cost 0.041 meV per magnetic atom more, and along b, the hardest, 0.066. The barrier between the first two is K = 0.052 MJ/m³, to within about 0.020 from the k-points and how they are summed.", "In meV per magnetic atom, the energy along a less that along c is made of +0.0349 from spin–orbit coupling in second variation with smearing, +0.0082 from removing the smearing and −0.0017 from the dipolar fields between the atoms (without a sample's shape). Half the change in each element's spin–orbit energy is Ni −0.1138, Pd +0.1441, Ga +0.0022. That splits what two elements cause together equally between them, and would add up to the first part if second order were exact.", "Orbital moments are means over a site's atoms, projected on orthogonalised (Löwdin) atomic orbitals, in second variation, and positive where parallel to the atom's spin.", "The elements' parts nearly cancel, so second variation may be far off a self-consistent result.", "The dipolar part is summed over the spin density of the run without spin–orbit coupling. It leaves out each atom's field on itself, taking an atom to be all the points that lie nearest to it.", "In its projected form, r²SCAN sees the spin density only along the direction that is being tested, so a tilt of the spins away from that direction has no exchange field.", "The finest k-mesh has 1,296 points. The directions' energies are summed on it by tetrahedra, which have no smearing but converge more slowly with the k-mesh. The density, the spin and orbital moments and the elements' shares have a Gaussian smearing of 0.1 eV. The PAW data and the cutoff, of 528 eV, are the defaults of the DFT code."]}, "run_times": {"this_property": ["r²SCAN single point (18 atoms, 162 k-points, spin-polarised): 21 s on 8 vCPUs (Intel Xeon).", "NumPy and SciPy, dipolar sum over the spin density: 4 s on 8 vCPUs (Intel Xeon).", "r²SCAN single point with force-theorem magnetic anisotropy, continued from the converged state (18 atoms, 162 k-points, 1,296-point k-mesh for the non-self-consistent bands, spin-polarised): 4.8 min on 8 vCPUs (Intel Xeon).", "Together these used 41 vCPU-minutes."]}}